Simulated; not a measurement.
{"formula": "Sc2Mo", "space_group": "C2/m", "property": "orbital make-up of the electronic states", "method": {"name": "r²SCAN, with Löwdin's projections of the states", "program": "our DFT code", "known_error": "In our tests on 61 crystals, our DFT code and VASP agreed within 0.05 eV on a centre and 1 point on a share nine times in ten, but another choice of orbitals often changes a share by 10 to 60% of itself, and typically moves a centre by 0.1 eV, or by 0.3 for an early metal's d and 0.7 for a metal's p."}, "notes": ["Our DFT code projects the states on free atoms' orbitals, made orthogonal by Löwdin's method, and our own script averages over energy, so counts and shares are approximate.", "A shell's centre is the mean energy of the middle 80% of its filled states, over all its element's atoms, and its marks are the means around their 10% and 90% points. Its count includes its share of the bonds, so a formally empty shell has one too.", "Energies are from the Fermi level, and states are counted down to −17 eV. A shell may have gaps between its marks, so its centre is a mean and needn't be a level. Weight in a distant band can pull a mark far out, and the centre too.", "Densities of states are of both spins, and are converged to about 5%, except beside narrow peaks and in dips. Those at the Fermi level are averaged over about 0.1 eV, so beside a steep edge they take in its tail.", "The rest of the states lies in shells that aren't named, such as most elements' outer s, or in no orbital, as between the atoms. Most metals' empty p shells aren't projected on, so their neighbours' counts and shares take in part of that weight.", "The d shell of Sc is wide enough to take in part of the neighbours' states, so its weight in the filled states and at the Fermi level can be too high.", "The remaining notes are on the crystal's structure and ground state.", "r²SCAN can give a metal moments that are too large, or that the real one lacks, and can choose the wrong order."], "caution": "The crystal's structure or ground state is in some doubt; see the notes after the results.", "values": {"filled_shells": {"Sc 3d": {"electrons_per_atom": 1.8, "centre_eV": -1.2, "lower_mark_eV": -2.8, "upper_mark_eV": -0.2}, "Mo 4d": {"electrons_per_atom": 5.5, "centre_eV": -1.99, "lower_mark_eV": -3.2, "upper_mark_eV": -0.6}}, "states_at_the_fermi_level_per_eV_per_atom": 0.82, "mean_states_per_eV_per_atom_in_ranges_from_the_fermi_level": {"−1.5 to 0 eV": 1.08, "−0.3 to 0 eV": 0.99, "0 to 0.3 eV": 0.89, "0 to 1.5 eV": 1.17}, "shares_at_the_fermi_level_percent": {"Sc 3d": 59, "Mo 4d": 25, "the rest": 16}, "states_at_the_fermi_level_per_eV_per_atom_of_its_element": {"Sc 3d": 0.73, "Mo 4d": 0.61}}, "structure": {"cell": {"a": 10.902, "b": 3.335, "c": 7.426, "beta": 110.28}, "sites": [["Sc", "4i", 0.012, 0, 0.2137], ["Sc", "4i", 0.3294, 0, 0.3836], ["Mo", "4i", 0.3135, 0, 0.9424]], "relaxed_in": "r²SCAN", "starting_structure": "a calculated one from the Alexandria database"}, "ground_state": {"method": "r²SCAN", "program": "our DFT code", "energy_above_hull_meV_per_atom": 56, "magnetic_order": "ferromagnetic", "kind_of_order_is_decided_in_this_method": false}, "notes_on_the_results": {"notes": ["Within 1.5 eV of the Fermi level the density of states, per eV and atom and averaged over about 0.1 eV, is highest (1.44) at −1.00 eV. Within 1.5 eV of the Fermi level it is lowest (0.79) at +0.05 eV.", "The remaining notes are on the crystal's structure and ground state.", "Another structure of this formula, one from Alexandria in space group P4/nmm, lies 11 meV per atom below the crystal.", "The magnetic order is undecided, since the lowest states are too close to rank with confidence."]}, "run_times": {"this_property": ["Our DFT code, r²SCAN single point with density of states (6 atoms, 605 k-points, 4,410-point k-mesh for the density of states, spin-polarised): 83 s on 16 vCPUs (AMD EPYC)."]}}